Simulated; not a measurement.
{"conductor": "W (bcc)", "boundary": "Σ9 (221)[1-10] symmetric tilt boundary", "disorientation_deg": 38.9, "guest": "B", "series": ["The resistance that guests add to the Σ9 (221)[1-10] symmetric tilt boundary of W (bcc)", "The resistance that B adds to conductors' grain boundaries"], "method": "Landauer transmission at zero bias between two semi-infinite perfect crystals, from plane-wave PAW DFT in our DFT code, in r²SCAN, PBEsol, LAK (the meta-GGA of Lebeda, Aschebrock and Kümmel) and PBEsol+SOC (with spin–orbit coupling), all on one structure. The junction's potential comes from a slab of 281 atoms, with about 15 Å or more of each crystal, k-points that span 38 Å or more, a Gaussian smearing of 0.1 eV and no search for lower electronic states. Each crystal's potential comes from a bulk run of its own. The plane waves fade out smoothly around 330 eV in r²SCAN, 330 eV in PBEsol, 570 eV in LAK and 330 eV in PBEsol+SOC. The conductance per area, G, is averaged over the electrons' energies at 300 K, with the atoms at rest, and is summed over 406 inequivalent k-points in r²SCAN, which the program refined. With G₁ and G₂ the perfect crystals' ballistic conductances, the specific resistance is 1/G − (1/G₁ + 1/G₂)/2, a formula that takes the arriving electrons' directions to be randomised. 1 fΩ m² is 10⁻¹⁵ Ω m². Those sizes and methods are of the cell with 1.11 guests per nm². The clean boundary has the same cutoffs, in its own repeat.", "structure_found_by": "The clean boundary is flat, ordered and at 0 K. 2,034 trials on interatomic potentials, ranked by the learned potential PET-MAD, proposed its forms. r²SCAN relaxed the best in a periodic bicrystal, whose boundaries are about 13 Å apart, and this is the lowest that ended soundly, or the simplest that ties with it. It was then set between two perfect crystals at r²SCAN's lattice, which were held at the offset of that bicrystal's grains, and r²SCAN relaxed the 20 Å between them again, in a slab with about 7 Å or more of each. At 1.11 guests per nm², a learned potential proposed the guest's sites, r²SCAN relaxed 10 of them, and the lowest sound one was taken. Every cell was relaxed as a bicrystal with guests at one of its two boundaries, whose grains could part and slide, and then between perfect crystals as the clean one was. The guests are an ordered array, and not a random one. The dilute guest had no moment over 0.1 μB, so no cell has spin.", "tests": "On 15 ordered grain boundaries in 11 conductors, 25 Å of each crystal in the slab changed the resistance by at most 0.5%. Relaxing a region about 10 Å thicker around each of those boundaries changed its resistance by at most 2%. As a second code, SIESTA with TBtrans repeated 200 of our smaller ordered boundaries in PBEsol, on the same structures and by the same formula. Of those, 95 had a guest, and 183 were drawn at random. It gave no result on 2 more. Our DFT code's whole resistance differed from SIESTA's by a median 1.3%, and by at most 20%. In seven null tests, in which the guest was the host's own atom in a shaken supercell, the resistance came within 1.5% of the clean boundary's, and our margin for a real change is twice that. Without the refined run, what the guests add in the main method moved by a median 0.2% of the clean boundary's resistance, and by at most 3%, in 51 cells of 19 cases. A null test at copper's coherent twin was then 3.6% off, so without that run the margin is 7% at a boundary that reflects under a tenth.", "lab_check": "We found no usable measurement of what a known amount of an impurity adds to a boundary's resistance. On elemental metals' clean boundaries this method missed its lab check, as in earlier studies, since real polycrystals resisted up to several times as much.", "the_dilute_site": {"about": "In r²SCAN, PBEsol and RPBE, on r²SCAN's structures, scaled to each method's lattice, at a fixed length and at 0 K. A negative energy favours the boundary over the guest's lowest site in the bulk. In 20 tests, twice the area moved such an energy by about 0.04 eV on average (3 to 6% of the mean size), and by 0.2 eV at most. The lab check above isn't of these energies.", "sort": "in place of W", "distance_from_the_boundary's_plane_A": 2.45, "segregation_energy_eV": {"r²SCAN": -3.47, "PBEsol": -3.55, "RPBE": -3.22}}, "by_coverage": [{"guests_per_nm2": 1.11, "guests'_spacing_along_their_rows_and_between_those_A": [7.1, 12.7], "doubts": ["Some of these results are doubtful; see the notes after them."], "results": {"r²SCAN": {"specific_resistance_fOhm_m2": 2.01, "conductance_per_fOhm_m2": 0.3112, "perfect_crystal's_ballistic_conductance_per_fOhm_m2": 0.833, "percent_of_channels_reflected": 62.6, "program's_estimate_of_the_k_sum's_error_in_the_conductance_percent": 0.8}, "PBEsol": {"specific_resistance_fOhm_m2": 1.8, "conductance_per_fOhm_m2": 0.346, "perfect_crystal's_ballistic_conductance_per_fOhm_m2": 0.917, "percent_of_channels_reflected": 62.3, "program's_estimate_of_the_k_sum's_error_in_the_conductance_percent": 0.8}, "LAK": {"specific_resistance_fOhm_m2": 2.36, "conductance_per_fOhm_m2": 0.2672, "perfect_crystal's_ballistic_conductance_per_fOhm_m2": 0.724, "percent_of_channels_reflected": 63.1, "program's_estimate_of_the_k_sum's_error_in_the_conductance_percent": 0.8}, "PBEsol+SOC": {"specific_resistance_fOhm_m2": 2.12, "conductance_per_fOhm_m2": 0.2937, "perfect_crystal's_ballistic_conductance_per_fOhm_m2": 0.779, "percent_of_channels_reflected": 62.3, "program's_estimate_of_the_k_sum's_error_in_the_conductance_percent": 0.7}}, "clean_boundary's_specific_resistance_fOhm_m2": {"r²SCAN": 1.84, "PBEsol": 1.68, "LAK": 2.17, "PBEsol+SOC": 1.94}, "added_resistance_fOhm_m2": {"r²SCAN": 0.17, "PBEsol": 0.12, "LAK": 0.19, "PBEsol+SOC": 0.18}, "added_as_percent_of_the_clean": {"r²SCAN": 9, "PBEsol": 7, "LAK": 9, "PBEsol+SOC": 9}, "agreement": "All 4 methods with a value have it raise the resistance, by 7% to 9%.", "in_r²SCAN": {"guest's_neighbours_within_1.25_times_its_shortest_bonds_A": {"W": [2.26, 2.33, 2.35, 2.47, 2.5, 2.51, 2.59, 2.78, 2.78]}, "widening_over_the_clean_boundary_A": -0.1, "grains'_slide_from_the_start_A": 0.08, "largest_change_in_a_distance_under_3.5_A_from_the_start_A": 0.05, "guest's_Bader_charge_e": -1.02}, "notes_on_the_results": {"doubts": ["In r²SCAN and PBEsol and LAK and PBEsol+SOC this cell or the clean one lacks the second, refined self-consistent run, so their difference is less sure.", "In the transmission's longer slab r²SCAN leaves a force of 0.15 eV/Å on a relaxed atom."]}}], "the_boundary": {"about": "In r²SCAN, for the clean boundary in the periodic bicrystal. A bond joins atoms within 3.83 Å. An atom is disturbed if its neighbours lie, as a root mean square, over a tenth of the shortest bond from their places in either grain.", "lattice_constants_A": [3.169, 3.169, 3.169], "energy_J_m2": 2.921, "excess_volume_A3_per_A2": 0.24, "repeat's_area_A2": 90.4, "the_boundary's_plane_is": "no mirror or glide plane", "disturbed_atoms_per_nm2": 36.5, "net_bonds_missing_per_nm2": 7.7, "shortest_distances_A": {"bicrystal": {"W–W": 2.5}, "bulk": {"W–W": 2.74}}}, "structure_at_1.11_guests_per_nm2": {"guest's_place_among_the_atoms_between_counted_from_0": 43, "repeat_in_the_plane_A": [[11.2041, -6.7224, 0.0], [2.2408, 6.7224, 0.0]], "lower_crystal": {"fills_the_heights_below_A": 3.191, "vectors_A": [[-4.4816, 0.0, 0.0], [-2.2408, -6.7224, 0.0], [-2.2408, -1.4939, 0.5282]], "atoms_A": [["W", 7.943, -0.002, 6.624]]}, "atoms_between_A": [["W", 5.703, 2.236, 3.451], ["W", 1.216, 2.24, 3.464], ["W", 7.945, -4.489, 3.463], ["W", 3.459, 0.748, 3.983], ["W", 10.182, -5.974, 3.995], ["W", 7.946, 0.743, 3.986], ["W", 3.457, 5.98, 4.506], ["W", 10.186, -0.752, 4.52], ["W", 5.704, -0.75, 4.506], ["W", 12.421, -2.237, 5.051], ["W", 7.946, -2.247, 5.046], ["W", 5.701, 4.485, 5.033], ["W", 10.18, -3.735, 5.583], ["W", 7.948, 2.985, 5.561], ["W", 3.457, 2.995, 5.56], ["W", 10.186, 1.493, 6.113], ["W", 5.701, 1.505, 6.064], ["W", 1.217, 1.504, 6.114], ["W", 3.459, 0.005, 6.604], ["W", 7.948, -0.013, 6.614], ["W", 12.42, 0.0, 6.636], ["W", 5.706, -1.509, 7.136], ["W", 3.468, 5.244, 7.141], ["W", 10.174, -1.502, 7.175], ["W", 5.714, 3.741, 7.666], ["W", 12.415, -2.997, 7.71], ["W", 7.932, -3.016, 7.724], ["W", 7.938, 2.233, 8.18], ["W", 3.465, 2.252, 8.198], ["W", 10.185, -4.49, 8.231], ["W", 5.699, 0.759, 8.641], ["W", 1.248, 0.775, 8.757], ["W", 10.17, 0.743, 8.762], ["W", 3.535, -0.732, 9.259], ["W", 7.89, -0.802, 9.261], ["W", 12.415, -0.772, 9.28], ["W", 3.468, 4.512, 9.667], ["W", 10.163, -2.304, 9.791], ["W", 5.694, -2.235, 9.834], ["W", 5.717, 3.035, 10.335], ["W", 1.266, 2.978, 10.509], ["W", 7.872, -3.791, 10.525], ["W", 7.822, 1.409, 10.706], ["B", 5.722, 0.042, 10.781], ["W", 3.602, 1.524, 10.788], ["W", 10.2, -5.265, 10.789], ["W", 10.018, -0.193, 11.334], ["W", 1.51, -0.082, 11.357], ["W", 12.429, -1.233, 12.022], ["W", 4.089, -1.05, 12.069], ["W", 7.458, -1.21, 12.065], ["W", 3.585, 4.055, 12.174], ["W", 10.118, -3.047, 12.409], ["W", 7.676, 3.454, 12.455], ["W", 5.894, 1.019, 12.892], ["W", 11.523, -5.437, 13.184], ["W", 11.204, 1.298, 13.192], ["W", 8.645, 1.232, 13.227], ["W", 3.171, 1.914, 13.452], ["W", 7.751, -3.072, 13.918], ["W", 12.368, -3.037, 13.952], ["W", 5.468, 3.594, 13.972], ["W", 10.006, -1.318, 14.323], ["W", 3.316, 5.194, 14.512], ["W", 5.485, -1.564, 14.523], ["W", 3.299, -0.151, 15.033], ["W", 7.667, -0.205, 15.104], ["W", 12.316, -0.174, 15.115], ["W", 5.494, 1.368, 15.587], ["W", 10.003, 1.37, 15.636], ["W", 1.09, 1.383, 15.672], ["W", 10.022, -3.85, 15.913], ["W", 7.752, 2.836, 15.995], ["W", 3.301, 2.876, 16.095], ["W", 7.778, -2.39, 16.613], ["W", 12.239, -2.373, 16.631], ["W", 5.539, 4.353, 16.637], ["W", 10.001, -0.894, 17.138], ["W", 5.515, -0.89, 17.168], ["W", 3.303, 5.835, 17.171], ["W", 7.763, 0.629, 17.686], ["W", 12.251, 0.64, 17.694], ["W", 3.296, 0.615, 17.691], ["W", 7.772, -4.601, 18.201], ["W", 5.527, 2.109, 18.205], ["W", 1.047, 2.124, 18.215], ["W", 10.011, -3.119, 18.703], ["W", 5.529, -3.123, 18.713], ["W", 3.287, 3.604, 18.741], ["W", 7.769, -1.625, 19.252], ["W", 12.248, -1.62, 19.26], ["W", 3.29, -1.63, 19.269], ["W", 10.009, -0.128, 19.783], ["W", 5.531, -0.131, 19.794], ["W", 1.047, -0.125, 19.797], ["W", 3.288, 1.369, 20.32], ["W", 7.772, 1.369, 20.313], ["W", 10.009, -5.346, 20.311], ["W", 5.533, 2.862, 20.848], ["W", 7.77, -3.859, 20.84], ["W", 1.044, 2.867, 20.851], ["W", 5.532, -2.369, 21.374], ["W", 10.009, -2.366, 21.369], ["W", 3.287, 4.356, 21.379], ["W", 7.773, -0.874, 21.899], ["W", 12.25, -0.872, 21.902], ["W", 3.289, -0.874, 21.906], ["W", 10.012, 0.62, 22.425], ["W", 1.046, 0.621, 22.431], ["W", 5.531, 0.62, 22.429], ["W", 10.009, -4.612, 22.953], ["W", 3.29, 2.109, 22.957], ["W", 7.772, 2.109, 22.953]], "upper_crystal": {"fills_the_heights_above_A": 23.223, "vectors_A": [[4.4816, 0.0, 0.0], [2.2408, 6.7224, 0.0], [2.2408, 1.4939, 0.5282]], "atoms_A": [["W", 1.048, -0.13, 19.79]]}}, "run_times": ["r²SCAN relaxation between two leads, in our DFT code (191 atoms): 28 s on one H200.", "r²SCAN relaxation of a bicrystal and its third vector, in our DFT code (148 atoms): 19 s on one H100.", "r²SCAN relaxation of a bicrystal and its third vector, in our DFT code (148 atoms): 295 s on 32 vCPUs (AMD EPYC 9755).", "r²SCAN relaxation between two leads, in our DFT code (191 atoms): 24 s on one H100.", "r²SCAN transmission in our DFT code (281 atoms): 469 s on one H100.", "PBEsol transmission in our DFT code, 2 runs (281 atoms): 448 to 458 s each on one H100.", "LAK transmission in our DFT code, in which at least one calculation stopped for want of memory, 2 runs (281 atoms): 657 to 864 s each on 32 vCPUs (AMD EPYC).", "LAK transmission in our DFT code, 2 runs (281 atoms): 589 to 634 s each on one H100.", "PBEsol+SOC transmission in our DFT code, 2 runs (281 atoms): 3,342 to 3,702 s each on one H100.", "r²SCAN transmission in our DFT code (281 atoms): 6,330 s on 32 vCPUs (AMD EPYC)."]}